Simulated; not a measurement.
{"material": "amorphous SiO₂/largely crystalline HfO₂ with an oxide layer of 75% V and 25% Mg", "family": "dipole layers between amorphous silica and largely crystalline hafnia", "design": {"dopant": "Mg", "codopant": "V", "share": 75}, "added_cations_1e14_per_cm2": {"Mg": 1.81, "V": 5.44}, "method": "Learned potentials made this structure. NEP89 quenched the two films, and PET-MAD relaxed them, and then, with every mass set to 25 u, melted the middle of the stack at 5000 K, held it at 3200 K for 4.5 ps, cooled it to 1400 K in 9 ps and then to 100 K, and relaxed it. r²SCAN at 500 eV (PAW, Γ point, dipole correction) then relaxed it for up to 12 steps, towards 0.12 eV/Å. Atoms tagged 0 stayed where the potentials put them, and those tagged 2 moved as one body. The undoped stacks' and crystalline oxides' values were calculated beforehand in the DFT code, with the same PAW files. A threshold shift is the vacuum step of a blank, which is the same stack with a layer of HfO₂, less this stack's.", "check_against_measurements": "This method missed its check: for six elements, differences between mean shifts were 0.32 V off, where 0.25 was allowed and predicting no change gives 0.44. That supports a large change's direction, and not its size. The other quantities are unchecked. No measured shift was compared for V.", "limits": "There is no silicon channel, gate metal or fixed charge, and the layer was put at the interface by hand. The potentials have no explicit long-range electrostatics. PET-MAD's energies favour large dipoles more than r²SCAN's do, so it probably exaggerates differences between layers. The slab's free faces can set its gap. The melt's height is fixed by an assumed volume for each oxide, which the added thickness mostly repeats.", "note": "This is one small glass. Its step scatters from glass to glass by 0.6 to 1.2 V, depending on the layer, so only the mean of many is a prediction. A state's shares are as the DFT code divides it among the atoms, and another division would give other shares.", "zero_of_the_shifts": "The blank only adds HfO₂ to HfO₂, which should shift nothing, yet its vacuum step lies 0.26 ± 0.05 V from that of the stack with no layer, for an unknown cause. So the zero of these shifts is unsure by about that much, and those from the blank were mostly more negative than the measured ones. This layer's mean shift is negative from the blank and positive from the stack with no layer, so the calculation doesn't show which way it moves a threshold.", "threshold_shift_of_all_cells_V": {"mean": -0.154, "standard_error": 0.07, "cells": 122, "mean_from_the_stack_with_no_layer": 0.121}, "r2SCAN": {"vacuum_step_hafnia_less_silica_eV": -1.277, "slab_gap_eV": 2.48, "highest_filled_state_shares": {"Si": 0.0, "O": 0.92, "Hf": 0.05, "Mg": 0.02, "V": 0.01}, "lowest_empty_state_shares": {"Si": 0.0, "O": 0.27, "Hf": 0.02, "Mg": 0.0, "V": 0.71}, "threshold_shift_V": -0.196, "largest_force_left_eV_per_angstrom": 0.309, "dopants": {"Mg": {"effective_coordination_number": 4.33, "oxygen_bond_angstrom": 2.039, "share_of_its_oxygens_on_Si": 0.25, "share_of_its_oxygens_on_Hf": 0.5}, "V": {"effective_coordination_number": 3.63, "oxygen_bond_angstrom": 1.709, "share_of_its_oxygens_on_Si": 0.14, "share_of_its_oxygens_on_Hf": 0.64}}, "Si_O_Si_bridges": 46, "oxygens_on_one_Si": 4, "O_O_bonds": 0}, "structure_from_the_learned_potentials": {"cell_angstrom": [10.5, 10.5, 30.0], "elements": "Si Si O O O O O Si O O Si O O O Si O O O Si O O Si Si O O O O Si O O O O Si O Si O Si O Si O O O O O Si O Si Si Si O O Si Si O O O O O O Si O O O O O Si O Si Si O Si O O O O Hf O Hf Hf Hf O O O O O O Hf Hf Hf O O O Hf Hf Hf O O O O O Hf O O O O Hf Hf O O Hf O Hf O O O Hf Hf O O O Hf Hf O O Hf O Hf Hf O Hf O Hf O O O O O O O O O O O O O Mg O O O O O O O O V O V V O O V O Mg O V O V O O", "tags": "0001110101000000110010010001101100011110110111111000000001011011000101102221221221121121121221121121222211112222121212121211112221221111111122221111111111111111111111111", "positions_angstrom": [[7.484, 8.54, 6.422], [7.099, 0.85, 6.411], [1.597, 6.34, 6.08], [5.722, 0.358, 12.097], [4.07, 2.463, 12.585], [8.394, 10.482, 11.654], [4.735, 9.194, 9.089], [1.502, 7.977, 11.387], [6.748, 2.186, 5.544], [0.432, 0.569, 11.107], [2.865, 2.581, 6.547], [6.34, 3.605, 7.655], [8.898, 7.745, 6.469], [1.711, 3.65, 6.11], [1.023, 4.974, 6.721], [5.766, 0.5, 7.31], [2.972, 4.815, 12.499], [8.221, 4.691, 12.167], [5.43, 6.338, 6.186], [4.28, 2.982, 5.907], [7.114, 2.416, 11.308], [6.027, 9.98, 8.561], [9.657, 0.68, 8.241], [9.924, 2.85, 11.607], [5.428, 6.012, 7.801], [2.886, 7.628, 8.037], [1.308, 4.886, 8.323], [4.178, 3.953, 11.927], [1.505, 6.564, 10.541], [9.919, 5.189, 6.53], [6.707, 0.349, 9.717], [0.311, 5.009, 12.809], [6.574, 5.019, 8.437], [10.076, 2.051, 9.035], [5.82, 3.424, 6.114], [1.724, 2.753, 10.394], [7.036, 0.785, 11.224], [1.623, 2.997, 13.924], [1.712, 4.578, 13.496], [6.456, 7.503, 5.756], [3.766, 1.117, 10.425], [9.978, 5.033, 10.248], [7.07, 8.876, 7.97], [10.293, 7.36, 14.921], [6.941, 4.036, 11.433], [6.689, 4.722, 9.994], [9.757, 4.45, 11.737], [4.219, 0.947, 11.994], [9.764, 9.953, 10.895], [3.097, 2.569, 8.146], [2.08, 8.963, 5.95], [1.762, 10.338, 6.781], [2.645, 7.499, 6.432], [8.332, 1.097, 7.43], [2.472, 10.2, 8.225], [7.482, 9.965, 5.61], [10.321, 6.966, 8.48], [2.52, 8.86, 10.438], [4.007, 6.961, 5.742], [0.589, 5.876, 9.425], [7.072, 6.708, 15.819], [2.395, 1.121, 6.026], [9.434, 9.98, 9.3], [4.081, 3.729, 10.314], [0.201, 0.15, 7.11], [9.241, 6.435, 7.359], [7.943, 5.784, 8.05], [0.286, 2.061, 10.515], [3.154, 8.936, 8.958], [10.436, 8.559, 11.321], [3.175, 2.504, 9.739], [5.884, 4.93, 5.458], [5.565, 4.122, 22.526], [5.567, 7.623, 22.519], [8.093, 0.629, 22.72], [0.721, 7.68, 20.324], [8.09, 7.627, 22.717], [4.308, 0.622, 24.103], [5.302, 0.817, 20.395], [9.558, 4.125, 24.115], [2.838, 7.619, 22.71], [2.211, 0.764, 15.541], [6.598, 5.572, 20.822], [0.318, 0.635, 22.522], [5.518, 3.982, 18.822], [1.412, 5.92, 21.011], [4.31, 4.12, 24.108], [2.901, 5.889, 18.296], [5.487, 7.898, 16.348], [5.598, 2.374, 24.483], [4.005, 2.588, 15.175], [0.314, 4.122, 22.532], [9.559, 7.626, 24.104], [2.612, 2.347, 18.872], [7.501, 4.041, 19.68], [3.159, 2.368, 24.538], [1.714, 0.473, 18.753], [9.343, 0.7, 18.961], [0.35, 9.377, 24.466], [9.256, 5.197, 16.172], [1.727, 9.373, 22.999], [0.316, 7.621, 22.521], [2.842, 0.625, 22.712], [3.16, 9.37, 24.524], [10.194, 5.93, 19.312], [7.957, 9.312, 19.025], [4.649, 4.308, 20.596], [1.307, 2.238, 20.804], [8.409, 5.88, 24.536], [9.562, 0.626, 24.106], [5.569, 0.632, 22.524], [1.723, 2.372, 23.012], [9.692, 9.008, 20.103], [5.598, 9.373, 24.47], [9.212, 3.518, 20.397], [6.975, 5.875, 23.008], [0.402, 0.385, 20.293], [8.09, 4.126, 22.729], [4.137, 6.251, 19.992], [3.16, 5.875, 24.534], [5.403, 7.837, 20.375], [6.977, 9.377, 23.007], [2.65, 4.269, 19.726], [4.404, 1.497, 18.206], [4.965, 3.094, 16.936], [9.814, 1.644, 16.424], [4.307, 7.62, 24.098], [1.722, 5.87, 23.011], [8.411, 9.376, 24.535], [0.535, 4.146, 20.381], [0.349, 5.877, 24.482], [6.974, 2.376, 23.014], [1.589, 9.392, 20.941], [6.022, 1.408, 16.198], [6.976, 9.348, 20.867], [6.623, 2.522, 20.835], [6.636, 0.442, 18.863], [3.946, 2.309, 20.564], [7.889, 5.603, 18.169], [4.274, 6.503, 17.126], [8.411, 2.375, 24.542], [5.598, 5.874, 24.475], [0.35, 2.372, 24.485], [2.839, 4.121, 22.726], [4.832, 8.313, 14.675], [3.14, 8.929, 14.045], [2.009, 7.914, 12.88], [4.427, 9.573, 17.164], [3.144, 3.794, 17.406], [2.132, 8.411, 15.824], [6.993, 9.493, 16.858], [8.087, 3.032, 17.938], [0.987, 6.164, 17.11], [9.287, 7.86, 17.736], [5.807, 0.17, 17.271], [4.412, 9.531, 20.24], [1.227, 6.986, 15.456], [9.579, 2.157, 17.891], [2.043, 7.735, 18.803], [5.648, 4.474, 12.305], [2.803, 1.736, 14.401], [3.282, 0.269, 13.152], [2.452, 9.426, 17.595], [6.4, 4.13, 15.962], [7.563, 5.255, 16.462], [6.533, 7.898, 18.778], [9.722, 6.279, 17.676], [0.562, 3.083, 18.47], [2.007, 5.57, 14.727]]}, "structure_after_r2SCAN": {"cell_angstrom": [10.5, 10.5, 30.0], "elements": "Si Si O O O O O Si O O Si O O O Si O O O Si O O Si Si O O O O Si O O O O Si O Si O Si O Si O O O O O Si O Si Si Si O O Si Si O O O O O O Si O O O O O Si O Si Si O Si O O O O Hf O Hf Hf Hf O O O O O O Hf Hf Hf O O O Hf Hf Hf O O O O O Hf O O O O Hf Hf O O Hf O Hf O O O Hf Hf O O O Hf Hf O O Hf O Hf Hf O Hf O Hf O O O O O O O O O O O O O Mg O O O O O O O O V O V V O O V O Mg O V O V O O", "tags": "0001110101000000110010010001101100011110110111111000000001011011000101102221221221121121121221121121222211112222121212121211112221221111111122221111111111111111111111111", "positions_angstrom": [[7.484, 8.54, 6.422], [7.099, 0.85, 6.411], [1.597, 6.34, 6.08], [5.682, 0.412, 12.114], [4.057, 2.561, 12.548], [8.368, 10.525, 11.656], [4.735, 9.194, 9.089], [1.455, 7.978, 11.358], [6.748, 2.186, 5.544], [0.418, 0.592, 11.117], [2.865, 2.581, 6.547], [6.34, 3.605, 7.655], [8.898, 7.745, 6.469], [1.711, 3.65, 6.11], [1.023, 4.974, 6.721], [5.766, 0.5, 7.31], [2.912, 4.882, 12.421], [8.182, 4.72, 12.154], [5.43, 6.338, 6.186], [4.28, 2.982, 5.907], [7.052, 2.452, 11.31], [6.027, 9.98, 8.561], [9.657, 0.68, 8.241], [9.889, 2.867, 11.594], [5.428, 6.012, 7.801], [2.886, 7.628, 8.037], [1.308, 4.886, 8.323], [4.145, 4.042, 11.882], [1.46, 6.565, 10.547], [9.919, 5.189, 6.53], [6.685, 0.355, 9.729], [0.257, 5.077, 12.738], [6.574, 5.019, 8.437], [10.076, 2.051, 9.035], [5.82, 3.424, 6.114], [1.708, 2.784, 10.399], [7.0, 0.82, 11.232], [1.551, 3.078, 13.851], [1.657, 4.655, 13.433], [6.456, 7.503, 5.756], [3.76, 1.173, 10.414], [9.939, 5.022, 10.208], [7.07, 8.876, 7.97], [10.254, 7.681, 14.553], [6.895, 4.074, 11.435], [6.668, 4.741, 9.991], [9.703, 4.463, 11.704], [4.202, 1.048, 11.985], [9.738, 9.991, 10.912], [3.097, 2.569, 8.146], [2.08, 8.963, 5.95], [1.762, 10.338, 6.781], [2.645, 7.499, 6.432], [8.332, 1.097, 7.43], [2.472, 10.2, 8.225], [7.482, 9.965, 5.61], [10.321, 6.966, 8.48], [2.526, 8.841, 10.46], [4.007, 6.961, 5.742], [0.566, 5.861, 9.414], [7.195, 7.107, 15.618], [2.395, 1.121, 6.026], [9.433, 9.989, 9.313], [4.051, 3.798, 10.273], [0.201, 0.15, 7.11], [9.241, 6.435, 7.359], [7.943, 5.784, 8.05], [0.274, 2.084, 10.516], [3.154, 8.936, 8.958], [10.423, 8.594, 11.351], [3.158, 2.552, 9.732], [5.884, 4.93, 5.458], [5.478, 4.487, 22.25], [5.48, 7.987, 22.244], [8.006, 0.993, 22.444], [0.715, 8.056, 20.006], [8.003, 7.992, 22.441], [4.222, 0.987, 23.828], [5.219, 1.219, 20.106], [9.471, 4.489, 23.839], [2.752, 7.984, 22.434], [2.097, 0.933, 15.581], [6.505, 5.982, 20.57], [0.231, 1.0, 22.246], [5.409, 4.337, 18.618], [1.34, 6.296, 20.738], [4.223, 4.485, 23.833], [2.861, 6.298, 17.97], [5.588, 8.246, 16.151], [5.512, 2.739, 24.207], [3.911, 2.698, 15.091], [0.227, 4.487, 22.256], [9.472, 7.99, 23.828], [2.548, 2.72, 18.588], [7.397, 4.438, 19.444], [3.072, 2.733, 24.262], [1.675, 0.848, 18.486], [9.281, 1.093, 18.708], [0.263, 9.742, 24.19], [9.306, 5.491, 16.029], [1.64, 9.738, 22.723], [0.23, 7.986, 22.246], [2.756, 0.99, 22.437], [3.073, 9.735, 24.248], [10.267, 6.266, 18.891], [7.922, 9.662, 18.734], [4.504, 4.704, 20.351], [1.231, 2.618, 20.52], [8.322, 6.245, 24.261], [9.475, 0.991, 23.831], [5.482, 0.997, 22.248], [1.636, 2.737, 22.736], [9.681, 9.352, 19.748], [5.511, 9.738, 24.195], [9.141, 3.96, 20.092], [6.888, 6.24, 22.733], [0.356, 0.751, 20.006], [8.003, 4.49, 22.453], [4.055, 6.642, 19.712], [3.073, 6.24, 24.259], [5.37, 8.194, 20.094], [6.89, 9.742, 22.731], [2.56, 4.663, 19.411], [4.396, 1.85, 17.994], [4.971, 3.476, 16.746], [9.682, 2.039, 16.17], [4.22, 7.984, 23.823], [1.635, 6.234, 22.735], [8.324, 9.74, 24.259], [0.473, 4.534, 20.086], [0.262, 6.242, 24.207], [6.888, 2.741, 22.738], [1.529, 9.761, 20.67], [6.066, 1.829, 15.982], [6.978, 9.625, 20.583], [6.559, 2.863, 20.576], [6.597, 0.789, 18.624], [3.845, 2.698, 20.302], [7.669, 5.965, 17.965], [4.29, 6.896, 16.874], [8.324, 2.74, 24.267], [5.511, 6.238, 24.2], [0.264, 2.737, 24.21], [2.752, 4.486, 22.45], [5.0, 8.533, 14.416], [3.32, 9.055, 13.821], [1.979, 7.902, 12.893], [4.444, 9.968, 16.816], [3.128, 4.146, 17.123], [2.14, 8.747, 15.442], [7.039, 9.915, 16.598], [7.957, 3.4, 17.697], [1.098, 6.686, 16.674], [9.298, 8.205, 17.349], [5.816, 0.556, 17.01], [4.395, 9.898, 19.994], [1.29, 7.397, 14.79], [9.475, 2.561, 17.642], [2.021, 8.152, 18.492], [5.604, 4.572, 12.279], [2.707, 1.834, 14.38], [3.213, 0.386, 13.11], [2.411, 9.873, 17.192], [6.302, 4.61, 15.77], [7.564, 5.636, 16.302], [6.441, 8.296, 18.442], [9.943, 6.689, 17.233], [0.492, 3.434, 18.178], [1.93, 5.698, 14.606]]}, "run_times": ["melt and quench of 2 cells with the learned potential PET-MAD, 64 runs (169 atoms): 4,422 to 5,879 s each on 4 vCPUs (AMD EPYC).", "r²SCAN relaxation, 128 runs (169 atoms): 109 to 1,428 s each on 16 vCPUs (AMD EPYC, Intel Xeon).", "HSE06 single point, 4 runs (169 atoms): 686 to 1,022 s each on 16 vCPUs (AMD EPYC)."]}